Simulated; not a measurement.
{"formula": "Y2RhTe", "space_group": "R3m", "property": "relaxed structure and formation energy", "method": {"name": "r²SCAN+rVV10", "program": "dft"}, "notes": ["A learned potential took the relaxation's first steps, and DFT finished it. No distortion of lower symmetry was looked for, except any that an order of spins or orbitals brings, so the crystal may be unstable against one.", "The values with spin–orbit coupling rest on a further run, with no atom moved. All the others leave it out.", "The hull is built from a list of measured and predicted phases of these elements, in the same method. Most of those were relaxed by a learned potential and then loosely by DFT, which in a few left the potential's cell as it was.", "In our tests the cohesive energies of 22 transition metals missed by 0.4 eV per atom on average, and a compound carries its elements' errors in proportion.", "The states at the Fermi level are averaged over about 0.1 eV.", "A label such as Y1 counts that element's sites, in the structure's order.", "The formation energy is relative to hcp Y (ferromagnetic in r²SCAN+rVV10, unlike the real metal; the moments lower that metal by about 40 meV per Y atom), fcc Rh and trigonal Te.", "Our list of phases has no other structure of this formula, so none was compared."], "values": {"formation_energy_eV_per_atom": -1.132, "energy_above_hull_meV_per_atom": 105, "cohesive_energy_eV_per_atom": 5.39, "band_gap_eV": 0.0, "states_at_fermi_level_per_eV_per_atom": 0.61, "unenhanced_sommerfeld_coefficient_mJ_per_K2_per_mol_of_atoms": 1.44, "density_g_per_cm3": 6.46, "volume_Å3_per_atom": 26.22, "magnetic_order": "none", "formation_energy_with_spin_orbit_eV_per_atom": -1.125, "band_gap_with_spin_orbit_eV": 0.0, "states_at_fermi_level_with_spin_orbit_per_eV_per_atom": 0.61, "dimensions_of_bonding": 3, "is_polar": true, "nearest_neighbours_Å": {"Y–Rh": 2.77, "Y–Te": 3.16}, "neighbours": {"Y1": "3 Rh at 2.83 Å and 3 Te at 3.18 Å", "Y2": "3 Rh at 2.77 Å and 3 Te at 3.16 Å", "Rh": "6 Y (3 at 2.77 and 3 at 2.83 Å) [octahedron, angles 86 to 96°]", "Te": "6 Y (3 at 3.16 and 3 at 3.18 Å) [TeY₆ trigonal prism]"}, "shortest_distances_of_other_pairs_Å": {"Y–Y": 3.8}, "lowest_mixture_of_other_formulas": [{"formula": "Y6RhTe5", "space_group": "C2/m", "share_of_atoms": 0.6, "formation_energy_eV_per_atom": -1.486, "structure_is_by_analogy": true}, {"formula": "YRh", "space_group": "Pm-3m", "share_of_atoms": 0.4, "formation_energy_eV_per_atom": -0.863, "structure_is_from": "the Materials Project"}], "energy_above_that_mixture_meV_per_atom": 105}, "structure": {"cell": {"a": 4.109, "c": 21.525}, "sites": [["Y", "3a", 0, 0, 0], ["Y", "3a", 0, 0, 0.1952], ["Rh", "3a", 0, 0, 0.5953], ["Te", "3a", 0, 0, 0.4319]], "relaxed_in": "r²SCAN+rVV10", "before_relaxation": {"source": "a calculated one from the Alexandria database", "space_group": "R3m", "cell": {"a": 4.143, "c": 21.693}, "sites": [["Y", "3a", 0, 0, 0], ["Y", "3a", 0, 0, 0.1946], ["Rh", "3a", 0, 0, 0.5953], ["Te", "3a", 0, 0, 0.4315]]}}, "notes_on_the_results": {"notes": ["Through its 3 Te, each Y shares a face with 1 Y, and corners with 12 Y (Y–Te–Y 80 to 136°). That count leaves out Rh.", "No lower state came from starting with parallel or opposed spins."], "on_the_method": {"known_error": "On compounds with a large volume per atom in our tests, it missed measured formation enthalpies by 0.06 eV per atom and volumes by 1.7% on average. Its competing phases and elements may have used any of our builds. Put on one zero, their energies agreed within 0.13 meV per atom in nine of ten, but about one magnetic run in fifty ended in another state."}}, "run_times": {"relaxation_and_ground_state": ["The learned potential PET-MAD, first guess at the structure, which DFT may not use (4 atoms): 12 s on 4 vCPUs (AMD EPYC).", "r²SCAN+rVV10 single point, 9 runs: from 6 s (4 atoms, 392 k-points, light settings) to 17 s (8 atoms, 169 k-points, spin-polarised, light settings) on 4 vCPUs (Intel Xeon), summing to 2.0 min.", "r²SCAN+rVV10 single point (8 atoms, 196 k-points, spin-polarised, light settings): 12 s on 16 vCPUs (Intel Xeon).", "r²SCAN+rVV10 relaxation (4 atoms, 392 k-points, 5 steps): 21 s on 4 vCPUs (Intel Xeon).", "r²SCAN+rVV10 relaxation (4 atoms, 2,048 k-points, 4 steps): 17 s on 16 vCPUs (Intel Xeon).", "r²SCAN+rVV10 single point with band energies (4 atoms, 500 k-points, bands at 213 k-points): 24 s on 4 vCPUs (Intel Xeon).", "r²SCAN+rVV10 single point with density of states (4 atoms, 1,372 k-points): 31 s on 4 vCPUs (Intel Xeon).", "r²SCAN+rVV10+SOC single point with density of states (4 atoms, 1,372 k-points): 17 s on 16 vCPUs (Intel Xeon).", "Together these used 26 vCPU-minutes."]}}